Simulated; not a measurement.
{"formula": "Ta3WRu2", "space_group": "P4/mmm", "property": "Bader charges", "method": {"name": "r²SCAN, with Bader's analysis of the density", "program": "our DFT code", "known_error": "In our tests on over 100 crystals, our DFT code's and VASP's mean charges of an element differed by 0.01 e in the median, and by about 0.3 e at most, in perchlorates, where our DFT code's match a calculation with all the electrons."}, "notes": ["Sites are numbered by element in the order of the structure's list, and are given only where an element's atoms differ by 0.05 e or more.", "A Bader charge is not an oxidation state: in a salt it's usually smaller, and in an alloy it also counts how the atoms share the space.", "Our own script averages the atoms' charges, and gives any maximum of the density on a bond between two like atoms of a non-metal or metalloid to those atoms.", "Electrons between the atoms, as in an electride, count as an atom's unless the density has a maximum there.", "The values leave out spin–orbit coupling."], "caution": "The crystal's structure or ground state is in some doubt; see the notes after the results.", "values": {"mean_charges_e": {"Ta": 1.06, "W": -0.75, "Ru": -1.21}, "charges_of_unlike_sites_e": {"Ta1": 1.27, "Ta2": 0.95}, "mean_basin_volumes_Å3": {"Ta": 13.8, "W": 18.1, "Ru": 18.5}}, "structure": {"cell": {"a": 3.19, "c": 9.497}, "sites": [["Ta", "1a", 0, 0, 0], ["Ta", "2g", 0, 0, 0.3353], ["W", "1d", 0.5, 0.5, 0.5], ["Ru", "2h", 0.5, 0.5, 0.1606]], "relaxed_in": "r²SCAN", "starting_structure": "a calculated one from the Alexandria database"}, "ground_state": {"method": "r²SCAN", "program": "our DFT code", "energy_above_hull_meV_per_atom": 27, "magnetic_order": "ferromagnetic", "kind_of_order_is_decided_in_this_method": false}, "notes_on_the_results": {"notes": ["The remaining notes are on the crystal's structure and ground state.", "Another structure of this formula, one built by analogy with a form of Ta₃Nb₂W, in space group Imma, lies 18 meV per atom below the crystal.", "The magnetic order is undecided, since the lowest states are too close to rank with confidence. DFT often gives a metal weak moments that the real one lacks, so this one's may not be real."]}, "run_times": {"this_property": ["Our DFT code, r²SCAN single point with Bader charges (6 atoms, 968 k-points, spin-polarised): 57 s on 4 vCPUs (Intel Xeon)."]}}